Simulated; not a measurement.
{"material": "amorphous La₀.₉Al₀.₁O₀.₉₁N₀.₃₉ on Si", "family": "amorphous insulators on silicon, germanium and other cubic channels", "design": {"channel": "Si", "host": "La", "guest": "Al", "share": 0.1, "nitrogen": 0.3}, "what": "one periodic stack of amorphous La₀.₉Al₀.₁O₀.₉₁N₀.₃₉ and Si(001), with two interfaces", "formula": "Al5La41N22O52Si88", "method": "A stack is periodic, with two abrupt interfaces on Si(001), and has no native oxide, interlayer, hydrogen or fixed charge. The insulator has just enough extra anions to take the electrons of the faces' cut bonds. The insulator was melted and quenched between the faces by the learned potential PET-MAD, with every mass set to 25 u, under restraints that keep the channel whole, its back bonds free of anions, the anions apart and the film unpolarised. Then r²SCAN relaxed it for up to about eight steps at one k-point, with the channel's inner planes held, and lined up the two sides by the potentials at their atoms. The insulator's edges are medians over 6 cells of the glass alone, which PET-MAD quenched and r²SCAN relaxed. They are from PBE0 with 1/ε∞ of exact exchange, in one snapshot of PET-MAD's zero-point and 300 K vibrations. The channel's edges are HSE06's at r²SCAN's lattice, with the valence edge raised as spin–orbit coupling raises r²SCAN's. The code is our DFT code, but for the channel's lattice and spin–orbit shift and the glass's ε∞, which are VASP's.", "check_against_measurements": {"summary": "This method failed its check, against internal photoemission from one group on 12 channels and photoemission from seven groups on silicon. Between channels, a change in the insulator's conduction edge over the channel's valence edge was 0.68 eV off (root mean square), where 0.5 was allowed and predicting no change gives 0.70. A change of insulator was 0.69 eV off for electrons, against 0.64, and 0.87 for holes, against 0.92. Without silica, both were about twice as far off as predicting no change. Against internal photoemission, the conduction edges of insulators other than silica lay 0.5 eV too low on silicon, on average, and 0.5 eV too high on germanium. Barriers for holes were 0.7 eV too high on average, and Al₂O₃'s and HfO₂'s on silicon 0.9 to 2.3 eV too high. Nine of the alloy channels weren't compared, SiGe among them. The channel's gap, which the barrier for electrons subtracts, is unchecked, as are the density, the permittivity and the bonds.", "properties": {}}, "caveats": ["The potential feels no long-range field, and it sets where the ions near the interface end up, and so the interface's dipole. Melting eight pairs again in r²SCAN moved their mean barriers by up to 0.7 eV, and the standard errors leave that out.", "A stack has a gap if r²SCAN gives it over 0.3 eV at its one k-point. The others are averaged in, and the mean is unsound if they are the majority.", "By our own rule, a cell is partly crystallised if its cations' strongest Bragg peak is over half a perfect crystal's. Glassy ones have 0.15 to 0.4 of it, and some lie between.", "The hybrid's gaps of these glasses can miss those of real films by about 2 eV either way. Silica's is 9.9 eV against a measured 8.9 (Afanas'ev and Stesmans, 2000)."], "against_photoemission": "This very pair wasn't compared. In the check's AlLaO₃ on Si, the insulator's conduction edge over the channel's valence edge is within 0.1 eV of one group's measured value, and the barrier for holes is 0.36 eV above what follows from that group's gap of the insulator. Nitrogen moves the valence edge, and this design may miss by another amount.", "this_stack": {"electron_barrier_ev": 1.14, "hole_barrier_ev": 0.843, "r2scan_gap_at_one_k_point_ev": 1.08}, "mean_of_all_stacks": {"electron_barrier_ev": 0.643, "hole_barrier_ev": 1.344, "percent_with_a_gap": 100.0}, "partly_crystallised": false, "strongest_bragg_peak_of_the_cations": 0.437, "mean_atom_of_the_channel_faces": {"bonds_to_insulator_anions": 2.0, "bonds_to_insulator_cations": 0.0, "bonds_along_the_face": 0.0, "share_with_under_four_bonds": 0.0}, "largest_force_left_ev_angstrom": 0.08, "quench_ps": 13.8, "structure_from_learned_potential": {"lattice_angstrom": [[10.88, 0.0, 0.0], [0.0, 10.88, 0.0], [0.0, 0.0, 33.129]], "sites_fractional": [["Si", 0.0208, 0.0169, 0.4079], ["Si", 0.2234, 0.233, 0.4062], ["Si", 0.9768, 0.4697, 0.4132], ["Si", 0.2663, 0.7628, 0.41], ["Si", 0.489, 0.9619, 0.4168], ["Si", 0.7626, 0.2724, 0.4075], ["Si", 0.527, 0.5168, 0.4129], ["Si", 0.7178, 0.7288, 0.4146], ["Si", 0.1164, 0.3749, 0.3676], ["Si", 0.3821, 0.12, 0.3733], ["Si", 0.1279, 0.8731, 0.3685], ["Si", 0.3754, 0.6172, 0.3722], ["Si", 0.6267, 0.3822, 0.367], ["Si", 0.8684, 0.1195, 0.3703], ["Si", 0.6194, 0.8647, 0.3697], ["Si", 0.8737, 0.6263, 0.3742], ["Si", 0.994, 0.2457, 0.3279], ["Si", 0.2541, 0.0019, 0.329], ["Si", 0.9972, 0.7474, 0.3298], ["Si", 0.2487, 0.4988, 0.3291], ["Si", 0.4994, 0.2496, 0.3295], ["Si", 0.7447, 0.9943, 0.3293], ["Si", 0.4949, 0.7441, 0.3285], ["Si", 0.7548, 0.5056, 0.3284], ["Si", 0.125, 0.125, 0.2873], ["Si", 0.375, 0.375, 0.2873], ["Si", 0.125, 0.625, 0.2873], ["Si", 0.375, 0.875, 0.2873], ["Si", 0.625, 0.125, 0.2873], ["Si", 0.875, 0.375, 0.2873], ["Si", 0.625, 0.625, 0.2873], ["Si", 0.875, 0.875, 0.2873], ["Si", 0.0, 0.0, 0.2463], ["Si", 0.25, 0.25, 0.2463], ["Si", 0.0, 0.5, 0.2463], ["Si", 0.25, 0.75, 0.2463], ["Si", 0.5, 0.0, 0.2463], ["Si", 0.75, 0.25, 0.2463], ["Si", 0.5, 0.5, 0.2463], ["Si", 0.75, 0.75, 0.2463], ["Si", 0.125, 0.375, 0.2052], ["Si", 0.375, 0.125, 0.2052], ["Si", 0.125, 0.875, 0.2052], ["Si", 0.375, 0.625, 0.2052], ["Si", 0.625, 0.375, 0.2052], ["Si", 0.875, 0.125, 0.2052], ["Si", 0.625, 0.875, 0.2052], ["Si", 0.875, 0.625, 0.2052], ["Si", 0.0, 0.25, 0.1642], ["Si", 0.25, 0.0, 0.1642], ["Si", 0.0, 0.75, 0.1642], ["Si", 0.25, 0.5, 0.1642], ["Si", 0.5, 0.25, 0.1642], ["Si", 0.75, 0.0, 0.1642], ["Si", 0.5, 0.75, 0.1642], ["Si", 0.75, 0.5, 0.1642], ["Si", 0.125, 0.125, 0.1231], ["Si", 0.375, 0.375, 0.1231], ["Si", 0.125, 0.625, 0.1231], ["Si", 0.375, 0.875, 0.1231], ["Si", 0.625, 0.125, 0.1231], ["Si", 0.875, 0.375, 0.1231], ["Si", 0.625, 0.625, 0.1231], ["Si", 0.875, 0.875, 0.1231], ["Si", 0.9965, 0.0028, 0.0822], ["Si", 0.2551, 0.2477, 0.0807], ["Si", 0.0023, 0.4946, 0.0811], ["Si", 0.2493, 0.7545, 0.0814], ["Si", 0.5008, 0.9988, 0.0813], ["Si", 0.7479, 0.2577, 0.0802], ["Si", 0.499, 0.5016, 0.0801], ["Si", 0.757, 0.7475, 0.083], ["Si", 0.1387, 0.3791, 0.0393], ["Si", 0.3732, 0.1163, 0.0376], ["Si", 0.1172, 0.878, 0.0409], ["Si", 0.384, 0.64, 0.0398], ["Si", 0.6219, 0.3811, 0.0354], ["Si", 0.883, 0.1371, 0.0401], ["Si", 0.6398, 0.8786, 0.0432], ["Si", 0.8761, 0.621, 0.0409], ["Si", 0.0387, 0.2335, 0.9977], ["Si", 0.2226, 0.0113, 0.9972], ["Si", 0.019, 0.7255, 0.0003], ["Si", 0.2424, 0.5346, 0.9996], ["Si", 0.5142, 0.2231, 0.9965], ["Si", 0.7433, 0.0212, 0.0015], ["Si", 0.5374, 0.7483, 0.9997], ["Si", 0.7253, 0.5449, 0.995], ["O", 0.0169, 0.0555, 0.87], ["O", 0.0821, 0.8391, 0.5257], ["O", 0.3856, 0.2071, 0.5312], ["La", 0.8963, 0.5381, 0.5737], ["Al", 0.9287, 0.9778, 0.8308], ["La", 0.7387, 0.2453, 0.5798], ["N", 0.4073, 0.6018, 0.5326], ["N", 0.6183, 0.3674, 0.6317], ["La", 0.7081, 0.8858, 0.6194], ["O", 0.0402, 0.512, 0.457], ["N", 0.8606, 0.3262, 0.7807], ["O", 0.0941, 0.5693, 0.6059], ["La", 0.1135, 0.0195, 0.6407], ["La", 0.226, 0.9955, 0.8397], ["N", 0.2196, 0.9875, 0.7033], ["N", 0.9798, 0.6869, 0.7942], ["O", 0.6746, 0.2306, 0.4464], ["La", 0.5106, 0.2237, 0.6634], ["La", 0.5477, 0.1904, 0.8758], ["N", 0.1299, 0.1233, 0.976], ["O", 0.9887, 0.3073, 0.9562], ["La", 0.0302, 0.9362, 0.929], ["O", 0.3077, 0.4878, 0.9576], ["N", 0.136, 0.6366, 0.9808], ["La", 0.3734, 0.8175, 0.6749], ["O", 0.8388, 0.223, 0.5107], ["O", 0.8908, 0.7038, 0.53], ["Al", 0.8559, 0.6923, 0.8338], ["Al", 0.9403, 0.8481, 0.5534], ["La", 0.832, 0.1493, 0.7436], ["O", 0.7928, 0.4831, 0.9548], ["O", 0.1196, 0.128, 0.4222], ["O", 0.7991, 0.996, 0.956], ["La", 0.3252, 0.7363, 0.9322], ["N", 0.6239, 0.6202, 0.4358], ["O", 0.6033, 0.8296, 0.6784], ["La", 0.7171, 0.7562, 0.7322], ["La", 0.9808, 0.7324, 0.4689], ["La", 0.7065, 0.4361, 0.4818], ["N", 0.6353, 0.2149, 0.7233], ["O", 0.4809, 0.2598, 0.9499], ["O", 0.6298, 0.1212, 0.9886], ["La", 0.8966, 0.2544, 0.8451], ["La", 0.3094, 0.5199, 0.7225], ["Al", 0.2319, 0.2333, 0.5483], ["N", 0.6021, 0.884, 0.7849], ["N", 0.8262, 0.8524, 0.8519], ["N", 0.6024, 0.0783, 0.6117], ["O", 0.2613, 0.2936, 0.4496], ["La", 0.4079, 0.032, 0.5805], ["N", 0.3668, 0.8806, 0.5323], ["O", 0.1995, 0.6957, 0.7032], ["O", 0.9454, 0.7587, 0.9577], ["La", 0.316, 0.3477, 0.8262], ["La", 0.2597, 0.7192, 0.577], ["O", 0.1699, 0.8087, 0.8879], ["O", 0.2449, 0.9246, 0.9571], ["La", 0.0267, 0.271, 0.486], ["N", 0.8015, 0.0799, 0.8127], ["O", 0.9828, 0.9632, 0.4523], ["O", 0.9073, 0.345, 0.6116], ["O", 0.2064, 0.7189, 0.453], ["La", 0.6355, 0.4246, 0.7814], ["La", 0.2526, 0.2919, 0.9323], ["N", 0.8716, 0.3644, 0.4295], ["La", 0.4629, 0.2071, 0.4665], ["La", 0.7734, 0.2704, 0.9538], ["La", 0.5075, 0.0818, 0.7651], ["La", 0.5343, 0.7727, 0.5108], ["O", 0.0502, 0.9962, 0.7938], ["O", 0.2221, 0.1906, 0.6002], ["O", 0.4885, 0.8407, 0.9634], ["O", 0.0102, 0.4864, 0.6868], ["O", 0.8218, 0.9518, 0.5402], ["La", 0.2233, 0.9517, 0.49], ["La", 0.4782, 0.7095, 0.8128], ["O", 0.1432, 0.1269, 0.5197], ["La", 0.7733, 0.0298, 0.4792], ["O", 0.3194, 0.1805, 0.8781], ["O", 0.5275, 0.2361, 0.8088], ["O", 0.9603, 0.8562, 0.6065], ["La", 0.1806, 0.1747, 0.733], ["N", 0.5449, 0.002, 0.4622], ["N", 0.2789, 0.8989, 0.6192], ["O", 0.2893, 0.3202, 0.6905], ["O", 0.4826, 0.4312, 0.4526], ["O", 0.3031, 0.126, 0.7902], ["O", 0.2668, 0.7988, 0.8056], ["O", 0.9147, 0.8241, 0.7065], ["O", 0.6095, 0.7618, 0.5757], ["La", 0.1119, 0.3622, 0.6394], ["O", 0.7617, 0.5455, 0.7307], ["O", 0.814, 0.6079, 0.6333], ["N", 0.1967, 0.4721, 0.7805], ["O", 0.6001, 0.9859, 0.8697], ["O", 0.0229, 0.1871, 0.6852], ["La", 0.7872, 0.4273, 0.6722], ["O", 0.4944, 0.5858, 0.7539], ["La", 0.2872, 0.506, 0.487], ["La", 0.0092, 0.6906, 0.6586], ["La", 0.6319, 0.5268, 0.8873], ["La", 0.667, 0.8432, 0.9169], ["O", 0.1561, 0.4259, 0.884], ["La", 0.1009, 0.8357, 0.7491], ["La", 0.001, 0.5285, 0.93], ["O", 0.3654, 0.8704, 0.4251], ["O", 0.7122, 0.6106, 0.825], ["O", 0.7766, 0.8078, 0.4521], ["O", 0.3853, 0.6456, 0.6308], ["O", 0.9302, 0.6022, 0.8726], ["O", 0.5076, 0.7215, 0.8867], ["Al", 0.6981, 0.9461, 0.8267], ["La", 0.9756, 0.4965, 0.7572], ["N", 0.7319, 0.3072, 0.8882], ["La", 0.55, 0.5551, 0.5938], ["La", 0.1405, 0.6352, 0.8372], ["N", 0.6302, 0.6496, 0.9735], ["N", 0.7087, 0.4453, 0.5472], ["O", 0.1678, 0.3744, 0.5307], ["N", 0.4872, 0.4699, 0.8427]]}, "structure_after_r2scan": {"lattice_angstrom": [[10.88, 0.0, 0.0], [0.0, 10.88, 0.0], [0.0, 0.0, 33.129]], "sites_fractional": [["Si", 0.019, 0.0181, 0.4075], ["Si", 0.2227, 0.2328, 0.4057], ["Si", 0.9754, 0.4688, 0.4133], ["Si", 0.2659, 0.7636, 0.4093], ["Si", 0.4868, 0.9633, 0.4161], ["Si", 0.7624, 0.2712, 0.4076], ["Si", 0.5255, 0.5181, 0.4124], ["Si", 0.7156, 0.7293, 0.4138], ["Si", 0.1162, 0.376, 0.3677], ["Si", 0.3803, 0.1198, 0.3728], ["Si", 0.1268, 0.8739, 0.3683], ["Si", 0.3742, 0.6173, 0.3716], ["Si", 0.6266, 0.382, 0.3672], ["Si", 0.8669, 0.1198, 0.3697], ["Si", 0.6179, 0.8662, 0.3695], ["Si", 0.8723, 0.6254, 0.3741], ["Si", 0.9941, 0.2462, 0.3279], ["Si", 0.2533, 0.0016, 0.3286], ["Si", 0.9966, 0.7468, 0.3297], ["Si", 0.2483, 0.4984, 0.3287], ["Si", 0.4995, 0.2496, 0.3295], ["Si", 0.7443, 0.9938, 0.3289], ["Si", 0.4948, 0.7444, 0.3282], ["Si", 0.7541, 0.5047, 0.328], ["Si", 0.125, 0.125, 0.2873], ["Si", 0.375, 0.375, 0.2873], ["Si", 0.125, 0.625, 0.2873], ["Si", 0.375, 0.875, 0.2873], ["Si", 0.625, 0.125, 0.2873], ["Si", 0.875, 0.375, 0.2873], ["Si", 0.625, 0.625, 0.2873], ["Si", 0.875, 0.875, 0.2873], ["Si", 0.0, 0.0, 0.2463], ["Si", 0.25, 0.25, 0.2463], ["Si", 0.0, 0.5, 0.2463], ["Si", 0.25, 0.75, 0.2463], ["Si", 0.5, 0.0, 0.2463], ["Si", 0.75, 0.25, 0.2463], ["Si", 0.5, 0.5, 0.2463], ["Si", 0.75, 0.75, 0.2463], ["Si", 0.125, 0.375, 0.2052], ["Si", 0.375, 0.125, 0.2052], ["Si", 0.125, 0.875, 0.2052], ["Si", 0.375, 0.625, 0.2052], ["Si", 0.625, 0.375, 0.2052], ["Si", 0.875, 0.125, 0.2052], ["Si", 0.625, 0.875, 0.2052], ["Si", 0.875, 0.625, 0.2052], ["Si", 0.0, 0.25, 0.1642], ["Si", 0.25, 0.0, 0.1642], ["Si", 0.0, 0.75, 0.1642], ["Si", 0.25, 0.5, 0.1642], ["Si", 0.5, 0.25, 0.1642], ["Si", 0.75, 0.0, 0.1642], ["Si", 0.5, 0.75, 0.1642], ["Si", 0.75, 0.5, 0.1642], ["Si", 0.125, 0.125, 0.1231], ["Si", 0.375, 0.375, 0.1231], ["Si", 0.125, 0.625, 0.1231], ["Si", 0.375, 0.875, 0.1231], ["Si", 0.625, 0.125, 0.1231], ["Si", 0.875, 0.375, 0.1231], ["Si", 0.625, 0.625, 0.1231], ["Si", 0.875, 0.875, 0.1231], ["Si", 0.997, 0.0021, 0.0825], ["Si", 0.2551, 0.2467, 0.0813], ["Si", 0.0026, 0.4943, 0.0818], ["Si", 0.2485, 0.7539, 0.0817], ["Si", 0.5012, 0.9986, 0.082], ["Si", 0.7476, 0.2568, 0.0805], ["Si", 0.4983, 0.5016, 0.0805], ["Si", 0.7565, 0.7471, 0.0836], ["Si", 0.1374, 0.377, 0.0401], ["Si", 0.3727, 0.1145, 0.0386], ["Si", 0.1159, 0.8761, 0.0414], ["Si", 0.3818, 0.6386, 0.0404], ["Si", 0.6207, 0.3794, 0.0364], ["Si", 0.8822, 0.1354, 0.0407], ["Si", 0.6374, 0.8766, 0.0442], ["Si", 0.8739, 0.6184, 0.0422], ["Si", 0.0378, 0.2315, 0.9987], ["Si", 0.2239, 0.0094, 0.9985], ["Si", 0.0149, 0.7225, 0.0016], ["Si", 0.2397, 0.5326, 0.0005], ["Si", 0.5134, 0.2224, 0.998], ["Si", 0.7406, 0.0192, 0.0027], ["Si", 0.5366, 0.7452, 0.0009], ["Si", 0.725, 0.5385, 0.9969], ["O", 0.0097, 0.0446, 0.8726], ["O", 0.0759, 0.8371, 0.5254], ["O", 0.3894, 0.2138, 0.5318], ["La", 0.8881, 0.5341, 0.5733], ["Al", 0.9193, 0.9694, 0.8335], ["La", 0.7296, 0.242, 0.5792], ["N", 0.3991, 0.6009, 0.5321], ["N", 0.6095, 0.3624, 0.6325], ["La", 0.7031, 0.881, 0.6191], ["O", 0.0349, 0.5139, 0.4573], ["N", 0.8571, 0.3147, 0.7798], ["O", 0.0837, 0.5675, 0.605], ["La", 0.1098, 0.0162, 0.638], ["La", 0.2173, 0.9917, 0.8399], ["N", 0.2125, 0.9856, 0.7031], ["N", 0.9755, 0.6805, 0.7964], ["O", 0.6751, 0.2294, 0.4463], ["La", 0.502, 0.2187, 0.6632], ["La", 0.543, 0.1866, 0.8753], ["N", 0.1308, 0.122, 0.9785], ["O", 0.9897, 0.3046, 0.9571], ["La", 0.0328, 0.9304, 0.9315], ["O", 0.3043, 0.4877, 0.9583], ["N", 0.1307, 0.6323, 0.9834], ["La", 0.3673, 0.8139, 0.6738], ["O", 0.838, 0.222, 0.5112], ["O", 0.8851, 0.6998, 0.5287], ["Al", 0.8471, 0.6854, 0.8341], ["Al", 0.9331, 0.8436, 0.5527], ["La", 0.8132, 0.1365, 0.7462], ["O", 0.7923, 0.4755, 0.9572], ["O", 0.119, 0.1278, 0.4216], ["O", 0.7945, 0.9921, 0.9573], ["La", 0.3258, 0.7315, 0.9328], ["N", 0.6199, 0.6233, 0.4347], ["O", 0.5986, 0.8219, 0.6789], ["La", 0.7096, 0.7474, 0.7323], ["La", 0.9768, 0.7322, 0.4682], ["La", 0.7057, 0.4383, 0.4819], ["N", 0.6214, 0.2096, 0.7246], ["O", 0.4774, 0.257, 0.9515], ["O", 0.6283, 0.1204, 0.9909], ["La", 0.8955, 0.2492, 0.8449], ["La", 0.3004, 0.5179, 0.7227], ["Al", 0.2339, 0.2354, 0.5476], ["N", 0.5927, 0.8845, 0.7848], ["N", 0.8134, 0.8443, 0.8523], ["N", 0.5984, 0.0738, 0.6123], ["O", 0.2609, 0.2913, 0.4493], ["La", 0.4059, 0.0305, 0.5796], ["N", 0.3627, 0.8826, 0.531], ["O", 0.1927, 0.6949, 0.7032], ["O", 0.9404, 0.7568, 0.9595], ["La", 0.3083, 0.3406, 0.8256], ["La", 0.2522, 0.7189, 0.5761], ["O", 0.1649, 0.7984, 0.891], ["O", 0.2472, 0.9229, 0.9587], ["La", 0.024, 0.2681, 0.4861], ["N", 0.795, 0.0747, 0.8155], ["O", 0.9783, 0.9666, 0.4518], ["O", 0.8976, 0.3416, 0.6108], ["O", 0.2048, 0.7187, 0.452], ["La", 0.6279, 0.4147, 0.7798], ["La", 0.2489, 0.2907, 0.9322], ["N", 0.874, 0.3603, 0.4289], ["La", 0.4622, 0.2083, 0.4671], ["La", 0.7744, 0.2627, 0.9523], ["La", 0.4862, 0.0722, 0.7637], ["La", 0.5268, 0.768, 0.5104], ["O", 0.0404, 0.9839, 0.7966], ["O", 0.2226, 0.192, 0.5992], ["O", 0.4882, 0.8353, 0.9643], ["O", 0.0086, 0.4808, 0.6872], ["O", 0.8143, 0.947, 0.5399], ["La", 0.2183, 0.9487, 0.489], ["La", 0.4759, 0.7052, 0.8133], ["O", 0.1486, 0.127, 0.5191], ["La", 0.7683, 0.0264, 0.4792], ["O", 0.3125, 0.1779, 0.8786], ["O", 0.5153, 0.2236, 0.8084], ["O", 0.9534, 0.8499, 0.6058], ["La", 0.1668, 0.1738, 0.7304], ["N", 0.5425, 0.004, 0.4613], ["N", 0.2755, 0.8963, 0.6181], ["O", 0.2818, 0.3192, 0.6912], ["O", 0.4796, 0.4333, 0.4515], ["O", 0.2827, 0.1289, 0.7908], ["O", 0.2658, 0.7984, 0.8072], ["O", 0.9073, 0.8143, 0.7089], ["O", 0.5987, 0.7594, 0.576], ["La", 0.1079, 0.3584, 0.6374], ["O", 0.7553, 0.5368, 0.7307], ["O", 0.8076, 0.6022, 0.6334], ["N", 0.1897, 0.4751, 0.7819], ["O", 0.5926, 0.9802, 0.871], ["O", 0.0285, 0.1869, 0.6776], ["La", 0.7828, 0.4198, 0.6712], ["O", 0.4857, 0.5772, 0.7554], ["La", 0.283, 0.5054, 0.4859], ["La", 0.0033, 0.6854, 0.6583], ["La", 0.6321, 0.5188, 0.8862], ["La", 0.6662, 0.8375, 0.917], ["O", 0.1478, 0.4232, 0.8847], ["La", 0.0943, 0.8316, 0.7494], ["La", 0.9962, 0.526, 0.93], ["O", 0.3663, 0.869, 0.4251], ["O", 0.7043, 0.6061, 0.822], ["O", 0.776, 0.8079, 0.451], ["O", 0.3736, 0.6401, 0.6305], ["O", 0.9083, 0.5923, 0.8744], ["O", 0.5061, 0.7151, 0.8871], ["Al", 0.6882, 0.9422, 0.8274], ["La", 0.9673, 0.4932, 0.7574], ["N", 0.731, 0.3006, 0.888], ["La", 0.5391, 0.55, 0.5937], ["La", 0.1365, 0.6302, 0.8371], ["N", 0.6303, 0.6446, 0.9771], ["N", 0.6975, 0.4431, 0.5466], ["O", 0.1645, 0.3741, 0.5307], ["N", 0.4842, 0.4555, 0.8451]]}, "definitions": "The barrier for holes is the channel's valence edge less the insulator's, and that for electrons is the insulator's conduction edge less the channel's. By our own rule, the glass's valence edge passes over one filled level for every 20 anions, which in oxides usually puts it 0.2 to 0.7 eV under the highest, and with nitrogen can put it further. Its conduction edge passes over up to as many empty levels that are spread over fewer than ten atoms.", "run_times": ["r²SCAN and HSE06 on the channel's crystal in our DFT code (8 atoms): 26 s on 16 vCPUs (Intel Xeon).", "melt, quench and vibrations of the glass with PET-MAD, 6 runs (92 atoms): 1,644 to 2,955 s each on 4 vCPUs (AMD EPYC).", "r²SCAN relaxation of the glass in our DFT code, 6 runs (92 atoms): 288 to 841 s each on 16 vCPUs (AMD EPYC, Intel Xeon).", "levels of the glass in our DFT code, once with HSE06 and twice with dielectric-dependent PBE0, 6 runs (92 atoms): 302 to 746 s each on 16 vCPUs (AMD EPYC, Intel Xeon).", "melt and quench of the insulator on the channel with PET-MAD, 10 runs (208 atoms): 498 to 1,017 s each on 16 vCPUs (AMD EPYC, Intel Xeon).", "r²SCAN relaxation of the stack in our DFT code, 10 runs (208 atoms): 173 to 416 s each on 16 vCPUs (AMD EPYC, Intel Xeon)."]}